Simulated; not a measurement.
{"formula": "Al5As2PSe3", "space_group": "Pmm2", "property": "piezoelectric response", "method": {"name": "r²SCAN, from the Berry phases and stresses of strained cells, the Born charges and the vibrations at Γ, at 0 K", "program": "dft", "known_error": "In our tests of r²SCAN on three crystals like wurtzite, d₃₃ was 2 to 20% from the measured one, and a soft crystal's coefficients, or those whose electrons' and atoms' parts largely cancel, can be much further off."}, "notes": ["The coefficients are the independent ones of one domain, in Voigt's notation, with x along a and y in the plane of a and b. e is for a held strain, and d for a free crystal. Both change sign in the inverted crystal.", "The remaining notes are on the crystal's structure and ground state.", "The gap in r²SCAN is typically 20 to 30% too narrow, by our tests."], "caution": "Some of these results are doubtful; see the notes after them.", "structure": {"cell": {"a": 3.923, "b": 11.793, "c": 5.609}, "sites": [["Al", "1a", 0, 0, 0], ["Al", "2g", 0, 0.3412, 0.0043], ["Al", "2h", 0.5, 0.1637, 0.5115], ["As", "2g", 0, 0.1695, 0.2539], ["P", "1c", 0.5, 0, 0.7572], ["Se", "1b", 0, 0.5, 0.2478], ["Se", "2h", 0.5, 0.3379, 0.7401]], "relaxed_in": "r²SCAN", "starting_structure": "a calculated one, made by putting other elements into a structure from the Materials Project or the Crystallography Open Database and relaxing it with the learned potential PET-OMat"}, "values": {"largest_longitudinal_e_C_per_m2": 0.16, "largest_longitudinal_d_pC_per_N": 2.1, "largest_shear_d_pC_per_N": 5.0, "size_of_hydrostatic_d_pC_per_N": 0.7, "largest_longitudinal_g_mV_m_per_N": 26.8, "largest_thickness_coupling_k2_percent": 0.3, "largest_shear_thickness_coupling_k2_percent": 1.1, "largest_clamped_film_e31f_C_per_m2": 0.16, "largest_harvesting_figure_GPa": 0.32, "e_C_per_m2": {"e15": 0.11, "e24": 0.17, "e31": 0.05, "e32": 0.06, "e33": 0.01}, "d_pC_per_N": {"d15": 2.4, "d24": 5.0, "d31": 0.4, "d32": 0.6, "d33": -0.3}, "elastic_constants_GPa": {"C11": 122, "C12": 14.3, "C13": 37.7, "C22": 111, "C23": 35.4, "C33": 82.3, "C44": 35.3, "C55": 44.3, "C66": 15.9}}, "ground_state": {"method": "r²SCAN", "program": "dft", "energy_above_hull_meV_per_atom": 6, "magnetic_order": "none"}, "notes_on_the_results": {"notes": ["The longitudinal e is largest in size along (x, y, z) = (0.00, 0.81, 0.58), at +0.16 C/m². Of that, −0.62 comes from the electrons with the atoms held, and +0.78 from the atoms' shifts.", "A plate's most nearly longitudinal thickness vibration has a coupling k² of up to 0.3%, with the plate's normal along (x, y, z) = (0.00, 0.79, 0.62). Along it, the static permittivity with the cell held is 8.6, and the stiffness against stretching is 104 GPa. A shear thickness vibration's k² is up to 1.1%, with the normal along b. Its motion is along (x, y, z) = (0.00, 0.00, 1.00), with an e of 0.17 C/m² in size and a stiffness at zero field of 35.3 GPa. The static permittivity along that normal is 8.7.", "In a film that its substrate holds in the plane, the transverse coefficient e₃₁,f, which is the charge on its faces for a stretch in the plane, is up to 0.16 C/m² in size, with the film's normal along (x, y, z) = (0.00, 0.80, 0.60). With that normal, e₃₁,f is −0.16 C/m² for a stretch along (x, y, z) = (0.00, −0.60, 0.80), against −0.02 for one across that. Of the −0.16, +0.50 comes from the electrons with the atoms held, and −0.66 from the atoms' shifts, to which the vibration at 354 cm⁻¹ (80% Al and 14% As, by kinetic energy) gives −0.34. The harvesting figure e₃₁,f²/ε is up to 0.32 GPa, with the normal along (x, y, z) = (0.00, 0.80, 0.60), where the film's relative permittivity is 8.7.", "In size, the largest longitudinal d is 2.1 pC/N, along (x, y, z) = (0.00, 0.83, 0.56). The largest voltage coefficient g of a plate with electrodes on its faces, which is d over the free crystal's permittivity, both along its normal, is 26.8 mV m/N, along (x, y, z) = (0.00, 0.83, 0.56). The largest shear coefficient of any cut is 5.0 pC/N in size, with the field along b, and the shear in a plane that contains the field. The hydrostatic coefficient, which is the polarisation that an equal pressure on all sides gives, is 0.7 pC/N in size. For a field along the polar axis, in whichever sense gives the larger result, the least of the three principal strain coefficients is −0.3 pC/N. That is no further from zero than its error of 0.8 pC/N, so its sign isn't settled.", "The electrons' and the atoms' parts largely cancel, so e and the figures that follow from it are rough."]}, "run_times": {"this_property": ["r²SCAN DFPT Γ-point phonons, permittivity and Born charges with their ground state (11 atoms, 64 k-points, further k-points of its own for the field's response): 60 s on 16 vCPUs (AMD EPYC).", "r²SCAN single point with Berry-phase polarisation, 7 runs (11 atoms, 162 k-points): 32 to 44 s each on 4 vCPUs (AMD EPYC), summing to 4.8 min.", "Together these used 35 vCPU-minutes."]}}